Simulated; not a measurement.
{"formula": "Mo3Cr3Si2", "space_group": "R32", "property": "plasma frequency and Fermi velocity", "method": {"name": "r²SCAN", "program": "The DFT code and BoltzTraP2 26.3.1", "known_error": "In our tests on 28 metals, its plasma frequencies missed the measured ones by 13% in the median and were mostly too high, most of all in the magnets Fe and FeSn, at 1.7 and 2.6 times the measured."}, "notes": ["BoltzTraP2 interpolated the bands from 533 irreducible k-points. The sums over the Fermi surface are at 300 K, without spin–orbit coupling. The plasma frequency is Drude's, unscreened. All electrons are taken to have one mean free path λ, which isn't calculated. Correlations that make electrons heavier are left out.", "These are the figures of the magnetic order that is given, and can change much with that order.", "The remaining notes are on the crystal's structure and ground state.", "r²SCAN puts the magnetic metals Cr, Fe and Co too low in energy beside many of their compounds, so one that has been made can seem unstable, most of all where that element is among its competing phases.", "r²SCAN can give a metal moments that are too large, or that the real one lacks, and can choose the wrong order."], "values": {"plasma_frequency_eV": 4.62, "rms_fermi_velocity_1e5_m_per_s": 4.49, "resistivity_times_mean_free_path_1e-16_ohm_m2": 10.5, "lowest_plasma_frequency_eV": 4.61, "highest_plasma_frequency_eV": 4.62, "resistivity_times_mean_free_path_along_best_axis_1e-16_ohm_m2": 10.5, "resistivity_times_mean_free_path_along_worst_axis_1e-16_ohm_m2": 10.6, "spin_polarisation_of_current_percent": 2}, "structure": {"cell": {"a": 6.666, "c": 8.147}, "sites": [["Mo", "9d", 0.2495, 0, 0], ["Cr", "9e", 0.7489, 0, 0.5], ["Si", "6c", 0, 0, 0.2583]], "relaxed_in": "r²SCAN", "starting_structure": "a calculated one from the Materials Project"}, "ground_state": {"method": "r²SCAN", "program": "dft", "energy_above_hull_meV_per_atom": 74, "magnetic_order": "ferrimagnetic"}, "notes_on_the_results": {"notes": ["The plasma frequency is 4.62 eV in the ab plane and 4.61 along c, with a root mean square of 4.62.", "The resistivity times λ is 10.5 × 10⁻¹⁶ Ω m² in the ab plane and 10.6 along c, with a harmonic mean of 10.5.", "The mean plasma frequency is 3.29 eV for the majority spin and 3.24 eV for the minority spin, which add in squares. In these sums the two spins have 0.27 and 0.26 states per eV and atom, with root-mean-square velocities of 4.47 and 4.50 × 10⁵ m/s. With one relaxation time, the current's spin polarisation is 2%, in favour of the majority spin."]}, "run_times": {"this_property": ["r²SCAN single point with band energies, 3 runs (8 atoms, 864 k-points, spin-polarised): from 39 s (bands at 196 k-points) to 52 s (bands at 320 k-points) on 16 vCPUs (AMD EPYC), summing to 2.4 min.", "BoltzTraP2, band interpolation and Boltzmann transport, 2 runs (8 atoms, 12 bands): 5 s (196 irreducible k-points) and 6 s (533 irreducible k-points) on 4 vCPUs (AMD EPYC).", "Together these used 38 vCPU-minutes."]}}